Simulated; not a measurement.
{"material": "amorphous Al₉₄Si₆ oxynitride with 28% N", "family": "amorphous high-κ oxides", "design": {"base": "Al", "second": "Si", "second_percent": 6, "third": null, "third_percent": 0, "fourth": null, "fourth_percent": 0, "nitrogen": 28}, "nominal_atomic_percent": {"Al": 40.13, "N": 16.04, "O": 41.26, "Si": 2.56}, "method": "One cell of this glass, which learned potentials quenched from the melt and DFT then relaxed. One cell's values scatter about the glass's. Springs kept the hot anions from pairing. So fast a quench leaves more disorder than a real glass has, and the composition may really crystallise or unmix. VASP then calculated the cells in r²SCAN+rVV10 at one k-point, without spin. A cell counts as relaxed if no force is over 0.15 eV/Å. A learned potential proposes how the ions follow a strain or a field, and directions in which it slides are pinned. That can leave one cell's modulus a fifth too high. The moduli are Voigt's averages, an upper bound. Neighbours are counted within 1.32 times the cation's usual distance to its three nearest anions, and their means are over the cations. The mean bond length averages each kind of bond's median. The formation energy is from the elements' crystals and molecules, whose runs had their own cutoff and k-meshes, with no correction. The electrons' responses are plain r²SCAN's. The spectrum is of independent electrons on a finer mesh, with the empty bands raised by HSE06's shift. Tauc's line is fitted where α is 30,000 to 200,000 per cm, and no gap is given where it ends well below the cells' lowest transitions. The index is at 633 nm, from ε∞ in a finite field, with that spectrum's dispersion.", "check_against_measurements": {"summary": "Against measurements on dense films and bulk glasses of oxides and oxynitrides, this method's mean error, and its root-mean-square error in a change, were: density 1% low and 5% (45 cases); Young's modulus 18% low and 21% (29 cases); index 1% high and 3% (34 cases); dielectric constant κ 3% low and 37% (76 cases); Tauc gap 13% low and 23% (31 cases, and 1 with no value). Over amorphous materials of all sorts, they were 1% high and 2% for 50 bond lengths, and 1% high and 13% for 53 coordination numbers. No formation energy or thermal conductivity was compared.", "properties": {"density": {"bar": "met", "least_change_taken_as_resolved": "12%"}, "Young's modulus": {"bar": "missed, with an error in a change of 21% (23% among films), against a bar of 11% and 64% for predicting no change", "least_change_taken_as_resolved": "26%"}, "refractive index": {"bar": "missed, with an error in a change of 4.1% among films, against a bar of 3.5% and 19% for predicting no change", "least_change_taken_as_resolved": "7%"}, "dielectric constant κ": {"bar": "missed, with an error in a change of 37% (45% among films), against a bar of 15% and 90% for predicting no change", "least_change_taken_as_resolved": "57%"}, "Tauc gap": {"bar": "missed, with an error in a change of 23%, against a bar of 9% and 39% for predicting no change", "least_change_taken_as_resolved": "26%"}, "mean bond length": {"bar": "missed, with an error in a change of 2.7% among films, against a bar of 2% and 22% for predicting no change", "least_change_taken_as_resolved": "4%"}, "mean coordination number": {"bar": "missed, with an error in a change of 13% (15% among films), against a bar of 10% and 69% for predicting no change", "least_change_taken_as_resolved": "17%"}}}, "atoms_in_the_cell": {"Al": 40, "N": 16, "O": 40, "Si": 2}, "density_g_per_cm3": 3.012, "youngs_modulus_gpa": 170.435, "mean_coordination": 4.262, "mean_bond_length_angstrom": 1.823, "formation_energy_ev_per_atom": -2.614, "bulk_modulus_gpa": 132.298, "shear_modulus_gpa": 66.302, "failures": [], "structure_from_the_learned_potential": {"cubic_cell_side_angstrom": 10.336, "positions_angstrom": {"Al": [[9.666, 3.106, 2.577], [7.442, 2.61, 8.782], [4.888, 6.341, 8.283], [4.197, 1.491, 5.49], [8.79, 9.06, 5.25], [10.11, 7.487, 1.227], [0.366, 5.579, 9.07], [7.7, 5.765, 9.582], [2.255, 7.316, 9.541], [3.422, 6.978, 3.438], [4.6, 6.273, 0.919], [7.651, 5.956, 1.916], [6.819, 3.678, 0.976], [1.63, 0.254, 6.596], [6.948, 8.263, 7.649], [1.415, 5.614, 1.83], [2.542, 0.154, 9.34], [2.886, 9.564, 1.699], [0.612, 3.606, 5.562], [8.268, 8.697, 10.284], [8.509, 10.325, 1.95], [1.845, 3.157, 0.183], [5.994, 0.316, 9.483], [6.632, 2.813, 3.901], [1.292, 8.214, 4.249], [1.76, 1.16, 3.798], [0.228, 2.238, 8.548], [6.506, 7.51, 4.303], [0.944, 6.434, 6.195], [8.916, 4.535, 6.914], [9.251, 1.304, 4.632], [9.497, 6.487, 4.217], [6.114, 10.017, 5.039], [4.268, 9.237, 7.378], [3.269, 3.542, 7.198], [8.749, 0.395, 7.853], [4.317, 2.458, 9.862], [0.391, 0.582, 0.881], [3.934, 6.38, 5.851], [4.327, 1.885, 2.308]], "N": [[10.151, 7.901, 5.38], [7.849, 6.72, 3.529], [1.368, 1.43, 9.918], [3.841, 6.536, 9.663], [9.918, 5.181, 5.492], [0.429, 2.334, 4.197], [4.624, 5.053, 6.969], [0.979, 6.468, 0.219], [6.953, 9.822, 0.813], [6.169, 5.386, 0.915], [4.433, 0.164, 1.751], [7.044, 8.57, 5.809], [0.404, 6.811, 2.86], [9.737, 9.337, 0.917], [8.44, 6.945, 0.487], [2.376, 6.853, 5.05]], "O": [[5.904, 2.752, 2.315], [8.969, 1.717, 9.092], [1.628, 0.441, 2.176], [3.433, 1.82, 3.875], [2.026, 4.339, 6.274], [9.104, 5.625, 8.3], [3.211, 5.828, 2.116], [3.464, 2.793, 1.039], [4.428, 7.565, 7.034], [5.637, 9.173, 8.498], [9.406, 1.541, 1.668], [3.218, 3.407, 8.95], [8.714, 0.37, 6.044], [4.912, 6.773, 4.386], [9.949, 3.058, 6.991], [6.135, 9.16, 3.46], [2.405, 9.039, 0.032], [8.314, 2.552, 3.902], [4.548, 10.111, 5.895], [2.596, 9.62, 7.771], [0.277, 0.575, 7.628], [7.251, 3.761, 7.221], [7.807, 4.005, 9.786], [6.065, 2.344, 10.058], [6.662, 6.651, 8.383], [4.215, 0.785, 9.293], [1.519, 10.063, 4.899], [0.929, 3.86, 1.696], [8.331, 9.045, 8.512], [2.622, 8.486, 3.021], [4.919, 7.873, 1.68], [8.334, 4.223, 2.007], [6.951, 0.997, 8.102], [0.711, 3.863, 9.278], [5.939, 1.376, 4.67], [1.349, 6.645, 7.96], [8.783, 10.109, 3.698], [4.858, 2.646, 6.681], [6.16, 4.157, 4.868], [2.616, 1.731, 6.456]], "Si": [[5.803, 3.978, 6.407], [5.62, 9.333, 1.869]]}}, "structure_relaxed_by_dft": {"cubic_cell_side_angstrom": 10.331, "positions_angstrom": {"Al": [[9.66, 3.105, 2.576], [7.433, 2.601, 8.774], [4.886, 6.339, 8.291], [4.198, 1.481, 5.484], [8.788, 9.06, 5.237], [10.103, 7.484, 1.23], [0.365, 5.572, 9.073], [7.693, 5.762, 9.575], [2.251, 7.31, 9.543], [3.421, 6.988, 3.449], [4.597, 6.27, 0.934], [7.648, 5.949, 1.914], [6.814, 3.676, 0.971], [1.625, 0.248, 6.59], [6.951, 8.26, 7.644], [1.418, 5.611, 1.839], [2.534, 0.142, 9.326], [2.88, 9.564, 1.701], [0.631, 3.614, 5.551], [8.267, 8.692, 10.279], [8.502, 10.327, 1.944], [1.84, 3.153, 0.189], [5.985, 0.313, 9.477], [6.631, 2.816, 3.893], [1.281, 8.21, 4.238], [1.758, 1.167, 3.796], [0.234, 2.233, 8.546], [6.492, 7.507, 4.299], [0.933, 6.461, 6.195], [8.927, 4.526, 6.914], [9.253, 1.314, 4.633], [9.488, 6.483, 4.216], [6.125, 10.018, 5.047], [4.264, 9.223, 7.372], [3.273, 3.52, 7.185], [8.745, 0.396, 7.845], [4.306, 2.445, 9.852], [0.392, 0.583, 0.88], [3.907, 6.358, 5.857], [4.323, 1.89, 2.31]], "N": [[10.142, 7.897, 5.376], [7.841, 6.714, 3.528], [1.365, 1.426, 9.91], [3.838, 6.535, 9.672], [9.92, 5.185, 5.496], [0.429, 2.349, 4.184], [4.635, 5.042, 6.982], [0.974, 6.463, 0.227], [6.949, 9.823, 0.806], [6.171, 5.387, 0.909], [4.431, 0.17, 1.751], [7.046, 8.559, 5.806], [0.4, 6.81, 2.861], [9.732, 9.333, 0.918], [8.436, 6.944, 0.488], [2.365, 6.862, 5.048]], "O": [[5.908, 2.745, 2.306], [8.963, 1.722, 9.078], [1.626, 0.454, 2.175], [3.429, 1.826, 3.875], [2.067, 4.331, 6.237], [9.099, 5.618, 8.3], [3.206, 5.831, 2.131], [3.458, 2.788, 1.038], [4.403, 7.548, 7.039], [5.637, 9.163, 8.489], [9.4, 1.546, 1.657], [3.213, 3.386, 8.933], [8.695, 0.378, 6.035], [4.903, 6.771, 4.404], [9.973, 3.059, 6.989], [6.145, 9.164, 3.465], [2.393, 9.031, 0.038], [8.309, 2.552, 3.898], [4.554, 10.1, 5.892], [2.59, 9.606, 7.759], [0.272, 0.565, 7.624], [7.258, 3.749, 7.207], [7.78, 4.002, 9.766], [6.055, 2.33, 10.048], [6.66, 6.65, 8.375], [4.206, 0.772, 9.284], [1.507, 10.065, 4.891], [0.925, 3.858, 1.7], [8.333, 9.044, 8.508], [2.614, 8.486, 3.016], [4.921, 7.871, 1.698], [8.337, 4.22, 1.991], [6.943, 0.99, 8.093], [0.706, 3.858, 9.286], [5.931, 1.379, 4.657], [1.34, 6.65, 7.961], [8.796, 10.111, 3.691], [4.861, 2.638, 6.67], [6.146, 4.157, 4.857], [2.62, 1.719, 6.455]], "Si": [[5.805, 3.975, 6.402], [5.62, 9.336, 1.872]]}}, "run_times": ["melt and quench on the learned potential PET-MAD-S 1.6 (with VASP's single points, to correct its pressure), 6 runs (98 to 101 atoms): 5,000 to 6,673 s each on 4 vCPUs (AMD EPYC).", "r²SCAN+rVV10 relaxation in VASP, 6 runs (98 to 101 atoms): 192 to 370 s each on 16 vCPUs (AMD EPYC, Intel Xeon).", "r²SCAN response to a field in VASP, 4 runs (98 to 101 atoms): 537 to 838 s each on 16 vCPUs (AMD EPYC, Intel Xeon).", "r²SCAN+rVV10 force constants in VASP, 4 runs (98 to 101 atoms): 390 to 562 s each on 16 vCPUs (AMD EPYC, Intel Xeon).", "r²SCAN+rVV10 elastic constants in VASP, 6 runs (98 to 101 atoms): 488 to 816 s each on 16 vCPUs (AMD EPYC, Intel Xeon).", "HSE06 levels in VASP, 4 runs (98 to 101 atoms): 85 to 150 s each on 16 vCPUs (AMD EPYC, Intel Xeon).", "r²SCAN optical spectrum in VASP, 4 runs (98 to 101 atoms): 331 to 455 s each on 16 vCPUs (AMD EPYC, Intel Xeon)."]}